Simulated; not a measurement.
{"material": "amorphous La₄₆Hf₃₆Si₁₈ oxide", "nominal_atomic_percent": {"Hf": 13.0, "La": 16.61, "O": 63.9, "Si": 6.5}, "how_its_cells_were_made": "The learned potential PET-MAD-S 1.6 cooled 6 melts of about 99 atoms (starting temperature 4200 to 4500 K) at 92 to 99 K/ps, with its pressure corrected to DFT's, to 45% of their starting temperature, and then to 300 K in a few ps. VASP, in r²SCAN+rVV10 without spin, then relaxed each glass's atoms and volume at 0 K. Springs kept the hot anions from pairing. So fast a quench leaves more disorder than a real glass has, and the composition may really crystallise or unmix.", "cells": 6, "density": {"method": "The volume that VASP's r²SCAN+rVV10 gave after the learned potential's quench.", "known_error": "It was 4% from the measured density (root mean square) in 45 oxide glasses and dense films.", "g_per_cm3": 6.72}, "thermal_conductivity": {"method": "Calculated by the harmonic theory of Allen and Feldman, in r²SCAN+rVV10 without spin, by our plane-wave PAW DFT code. That relaxed each cell's atoms again at its volume, to 0.003 eV/Å, and found its force constants by perturbation theory, at 500 eV and Γ. They were interpolated to 4×4×4 wavevectors, with the long-ranged forces of the Born charges. A mode's diffusivity sums its couplings to the others by the heat flux, and we gave that sum's delta function a Gaussian's standard deviation of 0.96 to 1 meV, which is four spacings of the lower half of the modes. The modes have Bose–Einstein statistics, and the structure is frozen at every temperature. Anharmonicity, the long free paths of sound waves, any electrons' heat and a film's interfaces are left out.", "known_error": "It usually reads low, and it failed its check on films. For about 55 bulk oxide glasses at room temperature, it gave a median 0.8 of the measured value, and 0.65 to 1.1 for eight in ten. About a quarter of those were measured as diffusivities, which we multiplied by our own heat capacities. For 19 oxide and nitride films the median was 0.8 too, but that range was 0.5 to 1.6, and it predicted the changes between one laboratory's films no better than assuming none. In–Zn and In–Ga–Zn oxides read 0.45 to 0.75, and no oxide of Hf or Zr could be checked. Other temperatures are nearly unchecked, and the cold values can be much lower still, as Si₃N₄'s was at 100 K.", "numerical_tests": "In tests on three to fourteen oxide cells each, other k-points, a higher cutoff or HSE06 moved the value at 300 K by under 2%. Twice the atoms moved Al₂O₃'s by 2%, and SiO₂'s by −1 ± 8%. VASP's force constants, with our own sum, agreed within 3% in two cells.", "cautions": ["Some of these results are doubtful; see the notes after them."], "at_300_k_w_per_m_k": 0.692, "its_standard_error_over_the_cells": 0.01, "by_cell_at_300_k_w_per_m_k": {"1": 0.672, "2": 0.755, "3": 0.692, "4": 0.682, "5": 0.672, "6": 0.679}, "thermal_diffusivity_at_300_k_mm2_per_s": 0.314, "by_temperature_w_per_m_k": {"100 K": 0.378, "150 K": 0.502, "200 K": 0.589, "250 K": 0.65, "300 K": 0.692, "400 K": 0.743, "500 K": 0.771, "600 K": 0.788}, "notes_on_the_results": {"cautions": ["In cells 4 and 5, some interpolated modes away from Γ are imaginary, and are left out."]}}, "minimum_thermal_conductivity": {"method": "Cahill and Pohl's formula, for comparison, with the speeds of sound from Voigt's averages of VASP's r²SCAN+rVV10 elastic constants. For those a learned potential proposed how the ions follow a strain.", "known_error": "For about 75 oxides and nitrides, the value at 300 K was a median 1.0 times the measured one, and 0.7 to 1.6 for eight in ten. Such cells' Young's moduli average about a fifth under the measured ones, so the speeds are probably a tenth low.", "longitudinal_and_transverse_speeds_km_per_s": [4.53, 2.3], "at_300_k_w_per_m_k": 0.79, "at_high_temperature_w_per_m_k": 0.86}, "thermodynamics": {"method": "Our harmonic sums over the same r²SCAN+rVV10 modes of our DFT code, at constant volume.", "known_error": "They weren't checked against measurements. They leave out anharmonicity, expansion, the glass transition and the configurational entropy.", "heat_capacity_j_per_g_k": {"100 K": 0.152, "150 K": 0.217, "200 K": 0.265, "250 K": 0.301, "300 K": 0.327, "400 K": 0.362, "500 K": 0.382, "600 K": 0.394}, "vibrational_entropy_at_300_k_j_per_k_and_mole_of_atoms": 21.9, "zero_point_energy_mev_per_atom": 66.6}, "vibrations": {"method": "Our sums over the same harmonic r²SCAN+rVV10 modes and Allen–Feldman diffusivities of our DFT code, with the cells pooled. A participation ratio is 1 where all atoms share a mode's energy equally.", "known_error": "They weren't checked against measurements. In four cells of various glasses, VASP's wavenumbers agreed within about 5 cm⁻¹ (root mean square). So small a cell describes the lowest band poorly, and overstates a localised mode's participation ratio.", "columns": ["per cent of the modes", "their mean diffusivity in mm²/s", "per cent of the conductivity at 300 K", "their mean participation ratio at Γ", "per cent of the infrared intensity at Γ, by the Born charges of every cell"], "by_wavenumber_per_cm": {"0 to 100": [12.5, 0.503, 26.0, 0.23, 1.6], "100 to 200": [20.9, 0.326, 27.2, 0.32, 8.6], "200 to 300": [15.8, 0.247, 14.4, 0.37, 20.8], "300 to 400": [13.3, 0.293, 12.9, 0.32, 21.0], "400 to 500": [12.0, 0.29, 10.0, 0.31, 14.7], "500 to 600": [10.5, 0.272, 6.9, 0.29, 9.8], "600 to 700": [4.5, 0.196, 1.8, 0.16, 4.2], "700 to 800": [2.3, 0.063, 0.2, 0.09, 2.0], "800 to 900": [3.3, 0.045, 0.2, 0.05, 5.2], "900 to 1000": [3.6, 0.093, 0.3, 0.07, 8.1], "1000 to 1100": [1.3, 0.088, 0.1, 0.04, 3.8], "1100 to 1200": [0.1, 0.031, 0.0, 0.02, 0.2]}}, "dielectric_response": {"method": "Perturbation theory in r²SCAN+rVV10 by our DFT code, on a shifted 2×2×2 mesh, with the ions' part from the harmonic modes at Γ. One soft mode can dominate that part in a cell, so these are medians over every cell.", "known_error": "These weren't themselves checked against measurements. In 356 oxide cells both constants were a median 2% above those of a method in VASP, whose static constant erred by about 25% against measured oxides. That one was 1.6 to 1.8 times too high for five of nine films with much La or Zr, and only 0.4 to 0.6 of the four highest measured constants, those of Nb₂O₅, SrTa₂O₆, LaLuO₃ and a bismuth borate.", "electronic_dielectric_constant": 3.87, "static_dielectric_constant": 20.9, "mean_born_charges_e": {"Hf": 4.66, "La": 4.12, "O": -2.36, "Si": 3.31}}, "run_times": ["r²SCAN+rVV10 relaxation, perturbation theory with a field and Allen–Feldman sums in our DFT code, 6 runs (97 to 102 atoms): 675 to 867 s each on 16 vCPUs (AMD EPYC)."]}